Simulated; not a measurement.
{"formula": "Ba3PaZr2O9", "space_group": "P-3m1", "property": "orbital make-up of the electronic states", "method": {"name": "r²SCAN, with Löwdin's projections of the states", "program": "our DFT code", "known_error": "In our tests on 61 crystals, our DFT code and VASP agreed within 0.05 eV on a centre and 1 point on a share nine times in ten, but another choice of orbitals often changes a share by 10 to 60% of itself, and typically moves a centre by 0.1 eV, or by 0.3 for an early metal's d and 0.7 for a metal's p."}, "notes": ["Our DFT code projects the states on free atoms' orbitals, made orthogonal by Löwdin's method, and our own script averages over energy, so counts and shares are approximate.", "A shell's centre is the mean energy of the middle 80% of its filled states, over all its element's atoms, and its marks are the means around their 10% and 90% points. Its count includes its share of the bonds, so a formally empty shell has one too.", "What a shell has below the lowest energy that is counted, as in the 2s bands of N, O and F, is left out, so its count can be short.", "Energies are from the Fermi level, and states are counted down to −12 eV, or −17 for Ba 5p. A shell may have gaps between its marks, so its centre is a mean and needn't be a level. Weight in a distant band can pull a mark far out, and the centre too.", "In reality the 5f states of Pa are much changed by spin–orbit coupling and by correlation, which are left out, so their figures are only a rough guide.", "Densities of states are of both spins, and are converged to about 5%, except beside narrow peaks and in dips. Those at the Fermi level are averaged over about 0.1 eV, so beside a steep edge they take in its tail.", "The rest of the states lies in shells that aren't named, such as most elements' outer s, or in no orbital, as between the atoms. Most metals' empty p shells aren't projected on, so their neighbours' counts and shares take in part of that weight.", "The empty d shell of Ba is projected on for the shares, and not for the counts.", "The d shells of Ba and Pa are wide enough to take in part of the neighbours' states, so their weight in the filled states and at the Fermi level can be too high.", "These states are calculated without spin–orbit coupling, which would split Ba 5p.", "The remaining notes are on the crystal's structure and ground state.", "Few compounds of Pa have been made, so a missing competing phase is likelier than usual.", "A partly filled 5f shell has several states in r²SCAN, and a calculation can end in one that is up to 0.1 eV per atom above the lowest, with another gap and another ranking of the magnetic orders.", "r²SCAN can give a metal moments that are too large, or that the real one lacks, and can choose the wrong order."], "caution": "Some of these results are doubtful; see the notes after them.", "structure": {"cell": {"a": 6.068, "c": 7.464}, "sites": [["Ba", "1a", 0, 0, 0], ["Ba", "2d", "1/3", "2/3", 0.326], ["Pa", "1b", 0, 0, 0.5], ["Zr", "2d", "1/3", "2/3", 0.8408], ["O", "3e", 0.5, 0, 0], ["O", "6i", 0.1721, 0.8279, 0.6765]], "relaxed_in": "r²SCAN", "starting_structure": "a calculated one from the Alexandria database"}, "values": {"filled_shells": {"Ba 5p": {"electrons_per_atom": 5.9, "centre_eV": -15.09, "lower_mark_eV": -15.3, "upper_mark_eV": -14.7}, "Pa 6d": {"electrons_per_atom": 1.5, "centre_eV": -6.53, "lower_mark_eV": -7.5, "upper_mark_eV": -5.5}, "Pa 5f": {"electrons_per_atom": 1.8, "centre_eV": -2.88, "lower_mark_eV": -6.2, "upper_mark_eV": 0.0}, "Zr 4d": {"electrons_per_atom": 1.8, "centre_eV": -6.72, "lower_mark_eV": -7.5, "upper_mark_eV": -5.6}, "O 2p": {"electrons_per_atom": 5.0, "centre_eV": -5.7, "lower_mark_eV": -7.2, "upper_mark_eV": -4.5}}, "states_at_the_fermi_level_per_eV_per_atom": 0.18, "mean_states_per_eV_per_atom_in_ranges_from_the_fermi_level": {"−1.5 to 0 eV": 0.041, "−0.3 to 0 eV": 0.2, "0 to 0.3 eV": 0.13, "0 to 1.5 eV": 0.35}, "shares_at_the_fermi_level_percent": {"Pa 5f": 85, "Zr 4d": 7, "Ba 5d": 5, "Pa 6d": 2, "the rest": 1}, "states_at_the_fermi_level_per_eV_per_atom_of_its_element": {"Ba 5d": 0.047, "Pa 6d": 0.044, "Pa 5f": 2.32, "Zr 4d": 0.093, "O 2p": 0.001}}, "ground_state": {"method": "r²SCAN", "program": "our DFT code", "energy_above_hull_meV_per_atom": 23, "magnetic_order": "ferromagnetic", "kind_of_order_is_decided_in_this_method": false}, "notes_on_the_results": {"notes": ["Averaged over about 0.1 eV, the curve that gives the ranges' means has 0.322 at its own Fermi level, so the figures at the Fermi level depend much on how the states are smeared and sampled.", "Within 1.5 eV of the Fermi level the density of states, per eV and atom and averaged over about 0.1 eV, is highest (0.83) at the upper end of that range. Unaveraged, it is under 0.002, as in a gap or a very light band, from about −4.09 to −0.09 eV.", "The remaining notes are on the crystal's structure and ground state.", "The ground state's moments on protactinium are the spins alone, without the orbital moments that spin–orbit coupling brings. The real moments on protactinium, and their order, may be quite different, or they may vanish.", "The magnetic order is undecided, since the lowest states are too close to rank with confidence.", "The ground state's Fermi level lies about 0.1 eV above a gap of about 4.0 eV, with 1 electron between them for every 15 atoms. r²SCAN puts the filled 5f levels of protactinium too high and the empty ones too low, which can close a gap, and then makes its magnetic order unreliable. Such salts are usually insulators, so the real crystal may well have a gap."]}, "run_times": {"this_property": ["Our DFT code, r²SCAN single point with density of states, 2 runs (15 atoms, 245 k-points, 1,521-point k-mesh for the density of states, spin-polarised): 95 s to 2.0 min each on 16 vCPUs (Intel Xeon).", "Of these, the runs added for the analysis of the shells (methods run: r²SCAN) used 25 vCPU-minutes.", "Of these, the runs added for the analysis of the Fermi level (methods run: r²SCAN) used 33 vCPU-minutes.", "A calculation may also rest on runs that weren't added for it."]}}